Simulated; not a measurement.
{"title": "A matched pair for the selective deposition of HfO₂: Hf(MeCp)₂Me(OMe), with Si(nPr)(OMe)₃ as the inhibitor, on Ru(0001) and on HfO₂", "precursor": "Hf(MeCp)₂Me(OMe) [methoxo(methyl)bis(methylcyclopentadienyl)hafnium]", "inhibitor": "Si(nPr)(OMe)₃ [trimethoxy(propyl)silane]", "co-reactant": "H₂O [water]", "series": ["Selective deposition: each precursor, after Si(nPr)(OMe)₃ [trimethoxy(propyl)silane], on two surfaces. The first is bare Ru(0001), and the second is amorphous HfO₂ with 6.7 OH per nm²", "Selective deposition: Hf(MeCp)₂Me(OMe) [methoxo(methyl)bis(methylcyclopentadienyl)hafnium], after each inhibitor, on two surfaces. The first is bare Ru(0001), and the second is amorphous HfO₂ with 6.7 OH per nm²"], "method": "Plane-wave PAW DFT, on periodic slabs. Learned potentials quenched any glass and proposed the poses and paths, and r²SCAN+rVV10 refined the lowest, so it gives the structures, bond lengths and charges. The other functionals' energies are single points on those structures, with hybrids only where the slab has a gap. A lower pose or path may exist, and only a few sorts of first reaction were searched. On a layer those were up to three sorts at what is left of the surface, and one attack on the inhibitor.", "known_errors": "Such calculations failed our test of whether they predict a measured selectivity. A kinetic rule, which we fixed beforehand, turned their energies into a call of growth on one surface, on the other, or with no selectivity. It was right for 22 of 50 published cases (44%), where always saying “no selectivity” is right for 25. Of the 25 selective cases it got 6 and had 3 backwards, and it called 9 of the other 25 selective. Where all the functionals agreed it was right for 19 of 38. On 24 further cases it got 11, as does that same guess. This tests the slabs, the energies and that rule together, and says nothing of any one energy's accuracy. The simpler comparisons of rates that are given here weren't tested themselves, and neither they nor the methods' agreement should be read as a forecast of whether or where a film grows. Each surface is one small, ideal patch, which is taken to stay as it is. A rate is that of the most reactive site that was found, however scarce, so a face with few such sites can seem as reactive as one with many. Steps, grain boundaries, dirt, later reactions, the precursor's decomposition in the gas and the growth of nuclei are left out, so a ratio of first steps' rates isn't a film's selectivity. This method's transition states missed our check against measurements: r²SCAN+rVV10 put 18 of 19, mostly of small molecules on silicon and metals, lower against the gas than experiments do, and was off by 0.38 eV on average (76% of their mean size, or 3.7 decades in a rate at 250 °C), and rev-vdW-DF2 by 0.30 eV (59%). A second check judged r²SCAN+rVV10's mean errors by pass marks that we fixed beforehand. Its measurements are mostly of small molecules, and its desorptions mostly of weakly bound ones, near 200 K. The 55 free-energy barriers to desorption from metals were 22% off, mostly too high, which passes, but is no better than guessing one value for all (rev-vdW-DF2 was 30% off, mostly too low, and misses). Without Au and Ag r²SCAN+rVV10's error is 32%, which would miss. The 31 on bare oxides and graphite were 18% off, which passes (rev-vdW-DF2 was 29% off, and misses). The 20 prefactors of desorption were 1.5 decades off, mostly too high, which only just passes, but is no better than guessing one value for all. The 16 free-energy barriers to a first reaction on metals were 26% off, mostly too low, which misses (rev-vdW-DF2 was 26% off, mostly too low, and misses). The 14 free-energy barriers to a layer's decomposition on metals were 51% off, mostly too high, which misses, and is no better than guessing one value for all (rev-vdW-DF2 was 50% off, and misses). The worst was four times too high, in a perfect layer that left its fragments no free site, and 3 more layers gave no value. The 10 chances that a precursor reacts at a collision were 4.2 decades off, too high in 8, which misses, and is no better than guessing one value for all (rev-vdW-DF2 was 4.0 decades off, too high in 8, and misses). About half of those references are our estimates from the dose that saturates a face, whereas the calculation is for its best site. The 12 chances that H₂ or CH₄ reacts at a collision with a metal were 1.6 decades off, too high in 12, which passes (rev-vdW-DF2 was 1.0 decades off, too high in 10, and passes). The 43 full layers' densities were 27% off, which misses. On metals the outcome was right for 42 of 43 molecules that react on heating, and 18 of 27 that leave whole, which misses. Another 5 of its slowest cases hadn't ended. No rate was checked for a precursor of Mo, Ru or Hf, on a native oxide, or for any precursor on a layer.", "definitions": "Energies are electronic ones, in eV, with no zero-point term. A binding energy, a top and a reaction energy count from the surface and the molecule apart, and are negative where they lie lower. A reaction's top is its highest saddle, or what stands in for one, and its products may lie higher still. Its barrier is that top above the whole molecule's bound state, as it's given. No barrier was searched between that state and the gas or a path's start, so the desorption barrier is taken as the binding's size. A reaction's values are those of the site where its path was followed, and its product may lie lower at another. A table of the fastest reaction's rates takes each method's own fastest at each temperature. But on a layer each reaction's way in from the gas was followed too, and gives the top where it's the harder step. A layer's loss counts from the intact layer, with any co-reactant apart. It's that of one of the better-held molecules, so a weaker one may go sooner, and the last ones later. A method that has no value for it is given r²SCAN+rVV10's in the fates. Those and the uptakes are a freshly dosed layer's, before any co-reactant. A star marks what is bound to the surface, and ·H a molecule or ligand that has taken up a hydrogen.", "rates": {"about": "Rates are by transition-state theory, from each named method's energies on r²SCAN+rVV10's structures, with a value for each temperature. The spread is the range of the methods' logarithms. rev-vdW-DF2 and optB88-vdW are close kin, so their agreement shows little. Gases are ideal, with their translation, rigid rotation, symmetry number and spin. Calculated vibrations are r²SCAN+rVV10's harmonic ones, of the whole molecule and of the surface's light atoms that it engages. A small imaginary one counts as real, and any under 50 cm⁻¹ is raised to that. Estimated vibrations come from a rule of ours, which turns a gas's rigid motions into soft vibrations and is fitted to calculated ones, so their prefactors are only typical ones. On 919 calculated states, most of them outside that fit, it misses the free energy's thermal part by 12% on average (about 13-fold in a rate at 280 °C), and by far more with bulky ligands, so it's shifted to match a like calculated state where there is one. For a bulky precursor that is bonded or reacting on an insulator's layer, that shift instead comes from fits of ours to how tightly its structure is held, made on about 4,000 calculated states. With each face left out in turn, they miss those states' thermal part by 5% on average (about threefold in a rate at 250 °C). They're less sure in the most crowded states, and at a top that is no saddle. On a conductor's layer the same fits are used, and are less sure, since they were made on insulators. They're corrected there by half of their mean miss on the clean face, for that precursor or else for others. Every site is taken to cover 0.2 nm², to match the calculated one, to ignore its neighbours and to trap each molecule that strikes it while it's empty. Desorption follows from that by detailed balance. “At once” marks a constant over kT/h, about 10¹³ s⁻¹, where this theory fails and no spread is given. A reaction's rate is how fast an unreacted site is converted for good, if that were its only reaction. A product can fall back until its by-product leaves, or until a further step uses it up, which is assumed to take a second. Only the time that a site spends unreacted is counted, so a rate can exceed that step's. A layer's group that leaves as a molecule counts as lost only once it's in the gas. An H atom that splits off an arriving molecule on a metal is assumed not to return. The rate includes the wait for a molecule, so it can't exceed the collisions, and methods that all reach that limit may still differ on the barrier. Tunnelling, other conformers and a weakly bound molecule's free gliding are left out, so the spread isn't the whole error. These are single steps on an ideal face, and not rates of growth.", "celsius": [150, 250, 350], "pressures_Pa": {"precursor": 10, "inhibitor": 100, "co-reactant": 100}}, "surfaces": {"Ru(0001)": {"is": "bare Ru(0001)", "work_function_eV": {"r²SCAN+rVV10": 5.15}}, "HfO₂": {"is": "amorphous HfO₂ with 6.7 OH per nm²", "note": "This is one patch of 1.2 nm² of one glass, whose sites differ from each other and from other patches'.", "slab's_band_edges_from_the_vacuum_eV": {"r²SCAN+rVV10": {"highest_filled": -5.69, "lowest_empty": -1.4}, "HSE06-D3(BJ)": {"highest_filled": -6.39, "lowest_empty": -1.07}}}}, "precursor_on_the_clean_surfaces": {"Ru(0001)": {"cell": "1.01 nm², 64 atoms before the gas, 3×3 k-points and 540 eV", "doubts": ["Some of these results are doubtful; see the notes after them."], "whole_molecule": {"held_by": "2 bonds between its Hf and the face's Ru, 4 bonds between its C and the face's Ru, 1 bond between its H and the face's Ru and 1 bond between its O and the face's Ru", "shortest_distances_Å": {"its Hf to the face's Ru": 2.86, "its C to the face's Ru": 2.14, "its H to the face's Ru": 1.84}, "its_most_stretched_bond": "Hf–C, by 27%", "bader_charge_of_the_bound_molecule_e": -0.1, "binding_energy_eV": {"r²SCAN+rVV10": -2.46, "rev-vdW-DF2": -1.85, "optB88-vdW": -1.74, "spread": "0.72 eV (29%)"}, "vibrations": "calculated", "desorption": {"log10_prefactor_per_second_at_250_C": 21.5, "log10_rate_constant_per_second": {"r²SCAN+rVV10": [-8.8, -3.0, 1.0], "rev-vdW-DF2": [-1.5, 2.9, 5.9], "optB88-vdW": [-0.1, 4.0, 6.8], "spread": [8.7, 7.0, 5.8]}}}, "fastest_reaction_by_r²SCAN+rVV10_at_250_C": {"equation": "Hf(MeCp)₂Me(OMe) → C₁₄H₁₉HfO* + H*, by C–H scission", "doubts": ["Some of these results are doubtful; see the notes after them."], "sort": "scission of one of its C–H bonds", "lengths_at_its_top_Å": {"C–H, parting": 1.51}, "bader_charge_of_the_gas's_atoms_at_its_end_e": -0.52, "reaction_energy_eV": {"r²SCAN+rVV10": -3.2, "rev-vdW-DF2": -2.58, "optB88-vdW": -2.44, "spread": "0.76 eV (24%)"}, "vibrations": "calculated", "log10_prefactor_per_second_at_250_C": 13.2, "notes_on_the_results": {"doubts": ["On its path the molecule comes near its periodic image, so the values include that contact."]}}, "other_reactions": [{"equation": "Hf(MeCp)₂Me(OMe) → Hf(MeCp)₂(OMe)* + Me*", "no_result": "DFT followed it, but its top, its product or its rate was unsound, so its values are left out. As calculated it wasn't clearly faster than those that are given, though it might be."}], "notes_on_the_results": {"doubts": ["The bound molecule comes within 2.8 Å of its periodic image, so its energy includes that contact.", "The bound molecule has a bond far longer than in the gas (Hf–C, by 27%), so it's only loosely called whole."]}}}, "inhibitor_on_the_clean_surfaces": {"Ru(0001)": {"cell": "1.01 nm², 64 atoms before the gas, 3×3 k-points and 540 eV", "whole_molecule": {"held_by": "2 bonds between its O and the face's Ru", "shortest_distances_Å": {"its O to the face's Ru": 2.26}, "bader_charge_of_the_bound_molecule_e": -0.05, "binding_energy_eV": {"r²SCAN+rVV10": -1.86, "rev-vdW-DF2": -1.43, "optB88-vdW": -1.58, "spread": "0.43 eV (23%)"}, "vibrations": "calculated", "desorption": {"log10_prefactor_per_second_at_250_C": 20.2, "log10_rate_constant_per_second": {"r²SCAN+rVV10": [-1.2, 2.9, 5.6], "rev-vdW-DF2": [3.9, 7.0, 9.1], "optB88-vdW": [2.1, 5.6, 7.9], "spread": [5.1, 4.1, 3.5]}}}, "fastest_reaction_by_r²SCAN+rVV10_at_250_C": {"equation": "Si(nPr)(OMe)₃ → C₆H₁₅O₃Si* + H*, by C–H scission", "doubts": ["Some of these results are doubtful; see the notes after them."], "sort": "scission of one of its C–H bonds", "lengths_at_its_top_Å": {"C–H, parting": 1.5}, "bader_charge_of_the_gas's_atoms_at_its_end_e": -0.64, "reaction_energy_eV": {"r²SCAN+rVV10": -2.33, "rev-vdW-DF2": -1.81, "optB88-vdW": -1.79, "spread": "0.54 eV (23%)"}, "vibrations": "calculated and estimated", "log10_prefactor_per_second_at_250_C": 11.0, "notes_on_the_results": {"doubts": ["By r²SCAN+rVV10 at 250 °C its H could return within a second, so its rate holds only if that H is carried off.", "Its reaction energy is that of a lower form of the product, to which no way was calculated."]}}, "other_reactions": [{"equation": "Si(nPr)(OMe)₃ → Si(nPr)(OMe)₂* + OMe*", "doubts": ["Some of these results are doubtful; see the notes after them."], "r²SCAN+rVV10": {"reaction_energy_eV": -2.34}, "notes_on_the_results": {"doubts": ["At 250 °C its product mostly falls back.", "Its reaction energy is that of a lower form of the product, to which no way was calculated."]}}]}, "HfO₂": {"cell": "1.19 nm², 105 atoms before the gas, 1×1 k-points and 540 eV", "whole_molecule": {"held_by": "1 bond between its O and the face's Hf and 1 hydrogen bond between its O and the face's H", "shortest_distances_Å": {"its O to the face's Hf": 2.37, "its O to the face's H": 1.99}, "bader_charge_of_the_bound_molecule_e": 0.01, "binding_energy_eV": {"r²SCAN+rVV10": -1.54, "rev-vdW-DF2": -1.2, "optB88-vdW": -1.58, "HSE06-D3(BJ)": -1.63, "ωB97M-V": -1.67, "spread": "0.47 eV (31%)"}, "vibrations": "calculated", "desorption": {"log10_prefactor_per_second_at_250_C": 20.7, "log10_rate_constant_per_second": {"r²SCAN+rVV10": [3.7, 7.0, 9.2], "rev-vdW-DF2": [7.8, 10.3, 12.0], "optB88-vdW": [3.3, 6.7, 8.9], "HSE06-D3(BJ)": [2.7, 6.2, 8.5], "ωB97M-V": [2.2, 5.7, 8.1], "spread": [5.6, 4.6, 3.9]}}}, "fastest_reaction_by_r²SCAN+rVV10_at_250_C": {"equation": "O–H* + Si(nPr)(OMe)₃ → O–Si(nPr)(OMe)₂* + MeOH", "sort": "exchange of its OMe with the face's O–H", "lengths_at_its_top_Å": {"O–H, parting": 1.24, "Si–O, parting": 1.88, "H–O, forming": 1.19, "Si–O, forming": 1.64}, "reaction_energy_with_the_by_product_in_the_gas_eV": {"r²SCAN+rVV10": -0.8, "rev-vdW-DF2": -0.69, "optB88-vdW": -0.84, "HSE06-D3(BJ)": -0.94, "ωB97M-V": -0.83, "spread": "0.25 eV (31%)"}, "the_same_with_the_product_settled_to_a_lower_form_which_the_rates_do_not_use_eV": {"r²SCAN+rVV10": -1.09, "rev-vdW-DF2": -0.87, "optB88-vdW": -1.13, "HSE06-D3(BJ)": -1.22, "ωB97M-V": -1.2, "spread": "0.35 eV (32%)"}, "desorption_barrier_of_the_by_product_eV": {"r²SCAN+rVV10": 1.14, "rev-vdW-DF2": 1.02, "optB88-vdW": 1.12, "HSE06-D3(BJ)": 1.05, "ωB97M-V": 1.12, "spread": "0.12 eV (11%)"}, "vibrations": "calculated", "log10_prefactor_per_second_at_250_C": 10.9}, "other_reactions": [{"equation": "Si(nPr)(OMe)₃ → Si(nPr)(OMe)₂* + OMe*, with further changes of bonds", "r²SCAN+rVV10": {"reaction_energy_eV": -1.93}, "notes_on_the_results": {"doubts": ["At 250 °C its product mostly falls back.", "Bonds other than its own changed too, and the energies include that.", "A path with a saddle 0.19 eV lower was passed over, for its poorer product or its other stages."]}}]}}, "inhibitor_layers": {"Ru(0001)": {"form": "a layer of SiC₆H₁₅O₃ from Si(nPr)(OMe)₃, held by C–Ru and O–Ru bonds (Si(nPr)(OMe)₃ → SiC₆H₁₅O₃* + ½ H₂)", "molecules_in_the_cell": 3, "molecules_per_nm2": 1.9, "height_Å": 6.3, "bonds_to_the_face": {"C–Ru": {"for_each_molecule": 1.0, "mean_Å": 2.18}, "O–Ru": {"for_each_molecule": 2.0, "mean_Å": 2.29}}, "share_of_the_face_hidden_from_above": 0.91, "widest_opening_from_above_Å": 1.5, "widest_opening_with_one_missing_Å": 5.5, "energy_of_adding_the_first_eV": {"r²SCAN+rVV10": -1.76, "rev-vdW-DF2": -1.34, "optB88-vdW": -1.39, "spread": "0.42 eV (24%)"}, "loss_by_heat": {"equation": "C₆H₁₅O₃Si* → C₆H₁₄O₃Si + H*", "doubts": ["Some of these results are doubtful; see the notes after them."], "note": "In r²SCAN+rVV10 its top is crossed far faster than this, and the rate is set by the escape of what leaves.", "reaction_energy_with_the_by_product_adsorbed_eV": {"r²SCAN+rVV10": -0.1, "rev-vdW-DF2": -0.06, "optB88-vdW": 0.03, "spread": "0.13 eV (130%)"}, "reaction_energy_with_the_by_product_in_the_gas_eV": {"r²SCAN+rVV10": 2.07, "rev-vdW-DF2": 1.68, "optB88-vdW": 1.92, "spread": "0.39 eV (19%)"}, "vibrations": "calculated", "log10_rate_per_molecule_per_second": {"r²SCAN+rVV10": [-3.8, 1.1, 4.4], "rev-vdW-DF2": [1.3, 5.2, 7.8], "optB88-vdW": [-0.5, 3.7, 6.5], "spread": [5.1, 4.1, 3.4]}, "notes_on_the_results": {"doubts": ["The layer is crowded, in that its weakest molecule gains 0.7 eV less than a lone one in r²SCAN+rVV10. Any one molecule's loss can relieve that, so a fast loss may only thin the layer.", "Its molecules also rest on the face by a fully bonded N, O or S. Scissions at that atom weren't searched, so the layer may go far sooner than this."]}}, "loss_by_H₂O": {"equation": "C₆H₁₅O₃Si* + H₂O → Si(nPr)(OMe)₃ + OH*", "doubts": ["Some of these results are doubtful; see the notes after them."], "reaction_energy_with_the_by_product_in_the_gas_eV": {"r²SCAN+rVV10": 0.65, "rev-vdW-DF2": 0.42, "optB88-vdW": 0.59, "spread": "0.23 eV (35%)"}, "vibrations": "calculated", "log10_rate_per_molecule_per_second": {"r²SCAN+rVV10": [-4.7, -3.5, -2.8], "rev-vdW-DF2": [-6.5, -5.0, -4.0], "optB88-vdW": [-6.3, -4.9, -3.9], "spread": [1.8, 1.5, 1.2]}, "notes_on_the_results": {"doubts": ["The layer is crowded, in that its weakest molecule gains 0.7 eV less than a lone one in r²SCAN+rVV10. Any one molecule's loss can relieve that, so a fast loss may only thin the layer."]}}}, "HfO₂": {"form": "a layer of SiC₅H₁₃O₂ from Si(nPr)(OMe)₃, held by Si–O bonds, in place of some of the face's H (Si(nPr)(OMe)₃ + H* → SiC₅H₁₃O₂* + CH₄O)", "molecules_in_the_cell": 3, "molecules_per_nm2": 2.5, "height_Å": 4.5, "bonds_to_the_face": {"Si–O": {"for_each_molecule": 1.0, "mean_Å": 1.61}, "O–Hf": {"for_each_molecule": 0.7, "mean_Å": 2.52}}, "hydrogen_bonds": {"the face's O–H to its O": {"for_each_molecule": 0.7, "mean_Å": 1.82}}, "share_of_the_face_hidden_from_above": 0.96, "widest_opening_from_above_Å": 1.4, "widest_opening_with_one_missing_Å": 4.1, "face's_protons_left_in_the_cell": {"O–H": 5}, "energy_of_adding_the_first_eV": {"r²SCAN+rVV10": -1.0, "rev-vdW-DF2": -0.85, "optB88-vdW": -1.1, "HSE06-D3(BJ)": -1.19, "ωB97M-V": -1.07, "spread": "0.34 eV (34%)"}, "loss_by_heat": {"equation": "C₅H₁₃O₃Si* + H* → C₅H₁₄O₃Si", "doubts": ["Some of these results are doubtful; see the notes after them."], "note": "In r²SCAN+rVV10 its top is crossed far faster than this, and the rate is set by the escape of what leaves.", "reaction_energy_with_the_by_product_adsorbed_eV": {"r²SCAN+rVV10": 1.12, "rev-vdW-DF2": 0.99, "optB88-vdW": 1.06, "HSE06-D3(BJ)": 1.07, "ωB97M-V": 1.21, "spread": "0.22 eV (20%)"}, "reaction_energy_with_the_by_product_in_the_gas_eV": {"r²SCAN+rVV10": 2.25, "rev-vdW-DF2": 1.91, "optB88-vdW": 2.3, "HSE06-D3(BJ)": 2.2, "ωB97M-V": 2.36, "spread": "0.45 eV (20%)"}, "vibrations": "calculated", "log10_rate_per_molecule_per_second": {"r²SCAN+rVV10": [-3.9, 1.1, 4.4], "rev-vdW-DF2": [0.2, 4.3, 6.5], "optB88-vdW": [-4.5, 0.5, 3.9], "HSE06-D3(BJ)": [-3.2, 1.6, 4.8], "ωB97M-V": [-5.2, 0.0, 3.4], "spread": [5.4, 4.3, 3.1]}, "notes_on_the_results": {"doubts": ["A stretch of its way has no located saddle, and a higher one may lie there.", "The layer is crowded, in that its weakest molecule gains 0.5 eV less than a lone one in r²SCAN+rVV10. Any one molecule's loss can relieve that, so a fast loss may only thin the layer."]}}, "loss_by_H₂O": {"equation": "C₅H₁₃O₃Si* + H₂O → C₅H₁₄O₃Si + OH*", "doubts": ["Some of these results are doubtful; see the notes after them."], "reaction_energy_with_the_by_product_in_the_gas_eV": {"r²SCAN+rVV10": 0.92, "rev-vdW-DF2": 0.76, "optB88-vdW": 1.06, "HSE06-D3(BJ)": 0.99, "ωB97M-V": 1.02, "spread": "0.30 eV (33%)"}, "vibrations": "calculated", "log10_rate_per_molecule_per_second": {"r²SCAN+rVV10": [-0.5, -0.1, 0.2], "rev-vdW-DF2": [-1.5, -0.9, -0.6], "optB88-vdW": [-1.6, -0.5, -0.2], "HSE06-D3(BJ)": [-1.9, -1.3, -0.9], "ωB97M-V": [-1.8, -1.2, -0.7], "spread": [1.4, 1.2, 1.1]}, "notes_on_the_results": {"doubts": ["The layer is crowded, in that its weakest molecule gains 0.5 eV less than a lone one in r²SCAN+rVV10. Any one molecule's loss can relieve that, so a fast loss may only thin the layer."]}}}}, "precursor_on_a_full_layer": {"Ru(0001)": {"note": "These take the layer as given, though r²SCAN+rVV10 doesn't show it to stay at 250 or 350 °C.", "cell": "1.57 nm², with 175 atoms in the slab and its layer, 2×2 k-points and a cutoff of 540 eV", "whole_molecule": {"held_by": "no bond or hydrogen bond, going by distances", "shortest_distances_Å": {"its H to an inhibitor's H": 2.16}, "height_of_its_Hf_above_the_undisturbed_layer's_highest_heavy_atom_Å": 2.2, "bader_charge_of_the_bound_molecule_e": 0.0, "binding_energy_eV": {"r²SCAN+rVV10": -0.81, "rev-vdW-DF2": -0.67, "optB88-vdW": -1.0, "spread": "0.33 eV (41%)"}, "vibrations": "estimated", "desorption": {"log10_prefactor_per_second_at_250_C": 18.8, "log10_rate_constant_per_second": {"r²SCAN+rVV10": [10.4, 12.0, 13.1], "rev-vdW-DF2": [12.0, "at once", "at once"], "optB88-vdW": [8.2, 10.2, 11.6], "spread": [3.8, null, null]}}}, "fastest_reaction_by_r²SCAN+rVV10_at_250_C": {"equation": "Hf(MeCp)₂Me(OMe) → C₁₄H₁₉HfO* + H*, by C–H scission", "doubts": ["Some of these results are doubtful; see the notes after them."], "sort": "scission of one of its C–H bonds", "lengths_at_its_top_Å": {"C–H, parting": 1.86}, "reaction_energy_eV": {"r²SCAN+rVV10": 0.42, "rev-vdW-DF2": 0.66, "optB88-vdW": 0.39, "spread": "0.27 eV (64%)"}, "vibrations": "estimated", "log10_prefactor_per_second_at_250_C": 10.9, "notes_on_the_results": {"doubts": ["By r²SCAN+rVV10 at 250 °C its H could return within a second, so its rate holds only if that H is carried off.", "Its product has a HfC₁₄H₁₉O with no bond to the face or the layer. Whether that would stay wasn't calculated."]}}, "other_reactions": [{"equation": "Hf(MeCp)₂Me(OMe) → Hf(MeCp)₂(OMe)* + Me*", "doubts": ["Some of these results are doubtful; see the notes after them."], "r²SCAN+rVV10": {"reaction_energy_eV": 0.24}, "notes_on_the_results": {"doubts": ["At 250 °C its product mostly falls back.", "Its saddle wasn't followed down to the reactants and the products.", "Its product has a HfC₁₃H₁₇O with no bond to the face or the layer. Whether that would stay wasn't calculated."]}}, {"equation": "[C₆H₁₅O₃Si]* + Hf(MeCp)₂Me(OMe) → Me* + [C₆H₁₅O₃Si]Hf(MeCp)₂(OMe)*, where the inhibitor's group is in square brackets", "r²SCAN+rVV10": {"reaction_energy_eV": -0.13}, "notes_on_the_results": {"doubts": ["The search took the layer to a lower form. Relaxed alone in r²SCAN+rVV10, it lies 0.06 eV lower for the products on the surface, and that energy counts from it. No barrier to the layer's change was calculated."]}}]}, "HfO₂": {"note": "These take the layer as given, though r²SCAN+rVV10 doesn't show it to stay at 250 or 350 °C.", "cell": "1.19 nm², with 165 atoms in the slab and its layer, 1×1 k-points and a cutoff of 540 eV", "not_searched": ["The clean face's reaction Hf(MeCp)₂Me(OMe) → Hf(MeCp)₂(OMe)* + Me* wasn't searched here."], "whole_molecule": {"held_by": "no bond or hydrogen bond, going by distances", "shortest_distances_Å": {"its H to an inhibitor's H": 2.08}, "height_of_its_Hf_above_the_undisturbed_layer's_highest_heavy_atom_Å": 1.8, "bader_charge_of_the_bound_molecule_e": 0.01, "binding_energy_eV": {"r²SCAN+rVV10": -0.83, "rev-vdW-DF2": -0.72, "optB88-vdW": -1.1, "HSE06-D3(BJ)": -0.84, "ωB97M-V": -0.98, "spread": "0.38 eV (46%)"}, "vibrations": "estimated", "desorption": {"log10_prefactor_per_second_at_250_C": 18.8, "log10_rate_constant_per_second": {"r²SCAN+rVV10": [10.2, 11.8, 12.9], "rev-vdW-DF2": [11.5, 12.9, "at once"], "optB88-vdW": [7.0, 9.3, 10.8], "HSE06-D3(BJ)": [10.0, 11.7, 12.8], "ωB97M-V": [8.4, 10.4, 11.7], "spread": [4.5, 3.6, null]}}}}}, "precursor_on_a_layer_with_one_molecule_missing": {"Ru(0001)": {"note": "These take the layer as given, though r²SCAN+rVV10 doesn't show it to stay at 250 or 350 °C.", "cell": "1.57 nm², with 150 atoms in the slab and its layer, 2×2 k-points and a cutoff of 540 eV", "not_searched": ["No further reaction was searched, since in the learned potential the precursor reacts freely with the face itself."], "whole_molecule": {"held_by": "bonding of its C to the face's Ru", "shortest_distances_Å": {"its C to the face's Ru": 2.25}, "height_of_its_Hf_above_the_undisturbed_layer's_highest_heavy_atom_Å": -0.8, "bader_charge_of_the_bound_molecule_e": -0.22, "binding_energy_eV": {"r²SCAN+rVV10": -1.73, "rev-vdW-DF2": -1.41, "optB88-vdW": -1.59, "spread": "0.32 eV (18%)"}, "vibrations": "estimated", "desorption": {"log10_prefactor_per_second_at_250_C": 20.1, "log10_rate_constant_per_second": {"r²SCAN+rVV10": [0.0, 3.9, 6.5], "rev-vdW-DF2": [3.9, 7.0, 9.1], "optB88-vdW": [1.7, 5.2, 7.6], "spread": [3.9, 3.1, 2.6]}}}, "fastest_reaction_by_r²SCAN+rVV10_at_250_C": {"equation": "Hf(MeCp)₂Me(OMe) → C₁₄H₁₉HfO* + H*, by C–H scission", "doubts": ["Some of these results are doubtful; see the notes after them."], "sort": "scission of one of its C–H bonds", "lengths_at_its_top_Å": {"C–H, parting": 1.48}, "reaction_energy_eV": {"r²SCAN+rVV10": -2.02, "rev-vdW-DF2": -1.48, "optB88-vdW": -1.56, "spread": "0.54 eV (27%)"}, "vibrations": "estimated", "log10_prefactor_per_second_at_250_C": 10.9, "notes_on_the_results": {"doubts": ["By r²SCAN+rVV10 at 250 °C its H could return within a second, so its rate holds only if that H is carried off.", "Its saddle wasn't followed down to the reactants and the products.", "Other bonds changed too, or an inhibitor was pushed up, and the energies include that."]}}}, "HfO₂": {"note": "These take the layer as given, though r²SCAN+rVV10 doesn't show it to stay at 250 or 350 °C.", "cell": "1.19 nm², with 145 atoms in the slab and its layer, 1×1 k-points and a cutoff of 540 eV", "not_searched": ["The clean face's reaction Hf(MeCp)₂Me(OMe) → Hf(MeCp)₂(OMe)* + Me* wasn't searched here."], "whole_molecule": {"held_by": "no bond or hydrogen bond, going by distances", "shortest_distances_Å": {"its H to the face's O": 2.34}, "height_of_its_Hf_above_the_undisturbed_layer's_highest_heavy_atom_Å": 0.6, "bader_charge_of_the_bound_molecule_e": 0.0, "binding_energy_eV": {"r²SCAN+rVV10": -1.11, "rev-vdW-DF2": -0.97, "optB88-vdW": -1.37, "HSE06-D3(BJ)": -1.21, "ωB97M-V": -1.27, "spread": "0.40 eV (36%)"}, "vibrations": "estimated", "desorption": {"log10_prefactor_per_second_at_250_C": 18.8, "log10_rate_constant_per_second": {"r²SCAN+rVV10": [6.9, 9.2, 10.7], "rev-vdW-DF2": [8.5, 10.5, 11.8], "optB88-vdW": [3.8, 6.6, 8.6], "HSE06-D3(BJ)": [5.7, 8.2, 9.9], "ωB97M-V": [4.9, 7.6, 9.4], "spread": [4.7, 3.9, 3.2]}}}, "other_reactions": [{"equation": "O–H* + Hf(MeCp)₂Me(OMe) → O–Hf(MeCp)₂(OMe)* + CH₄", "doubts": ["Some of these results are doubtful; see the notes after them."], "r²SCAN+rVV10": {"reaction_energy_with_the_by_product_in_the_gas_eV": -1.31}, "notes_on_the_results": {"doubts": ["Other bonds changed too, or an inhibitor was pushed up, and the energies include that."]}}, {"equation": "O–[C₅H₁₃O₂Si]* + Hf(MeCp)₂Me(OMe) → O–Hf(MeCp)₂(OMe)* + [C₅H₁₃O₂Si]Me*, where the inhibitor's group is in square brackets", "doubts": ["Some of these results are doubtful; see the notes after them."], "r²SCAN+rVV10": {"reaction_energy_eV": 0.05}, "notes_on_the_results": {"doubts": ["At 250 °C its product mostly falls back.", "Its saddle wasn't followed down to the reactants and the products.", "Other bonds changed too, or an inhibitor was pushed up, and the energies include that."]}}]}}, "comparison": {"about": "These are calculated steps on ideal slabs, and no forecast of whether or where a film grows, even where the methods agree. A rule that we built on such steps called 22 of 50 published cases of selective deposition rightly (44%), where always saying “no selectivity” gets 25. What follows comes from the same states as the rates above. The precursor's uptake is how often an empty site gains it for at least a second. Where the bound molecule stays that long, every collision is assumed to count, less any that a calculated saddle before that state turns back. Otherwise it's the collisions times the chance of its likeliest reaction that leaves its central atom there. It has a range where a product can fall back or carry that atom off, or where the whole molecule, if it ignored its neighbours, would fill most sites but leaves within a second, as the further step that uses that state up takes a second or no time. Where r²SCAN+rVV10 has a by-product leave within that second, its calculated exit is the further step, and gives no range. By our own criterion the inhibitor stays where a lone molecule takes the layer's form within 100 s at 100 Pa, and then can't return to the gas within a second. A form that loses an H to a metal, or an acidic one to a bare metallic nitride's N or a metal's adsorbed O (whose hop to the metal is assumed), stays instead unless it's over 0.2 eV uphill in free energy, with that H adsorbed or gone as H₂ at 0.1 Pa, and always where we lack the H's energy. The layer is then taken to be complete, unless heat removes one of its molecules, or takes one over the top of a scission on a metal (other than a β hydrogen's), within a second, which may only thin it, and the precursor then has no rate. Nor has it where a form that wouldn't last crosses such a top, or loses one of two fragments other than H, sooner than it returns to the gas. Otherwise, where no form stays the surface is taken to be clean, though a few molecules may still break there, and where only another form does, whose layer wasn't calculated, the precursor has no rate. A layer is full by our own cut-off on what a further molecule gains, and a missing molecule's site is as it was before the inhibitor came. Further bonds, cross-links and reactions of a molecule's leftover ligands are left out, and only a few sorts of loss were searched. A form that has given off a by-product is assumed not to return, though on a hydroxylated oxide it might, by taking a neighbouring OH's proton.", "the_inhibitor's_fate": {"Ru(0001)": {"note": "These leave out a possible way of decomposing, which wasn't searched.", "r²SCAN+rVV10": ["stays but loses a further H", "thins or decomposes", "thins or decomposes"], "rev-vdW-DF2": ["thins or decomposes", "thins or decomposes", "thins or decomposes"], "optB88-vdW": ["stays but loses a further H", "thins or decomposes", "thins or decomposes"]}, "HfO₂": {"r²SCAN+rVV10": ["stays", "thins or decomposes", "thins or decomposes"], "rev-vdW-DF2": ["thins or decomposes", "thins or decomposes", "thins or decomposes"], "optB88-vdW": ["stays", "thins or decomposes", "thins or decomposes"], "HSE06-D3(BJ)": ["stays", "thins or decomposes", "thins or decomposes"], "ωB97M-V": ["stays", "stays", "thins or decomposes"]}}, "log10_of_the_precursor's_uptake_on_Ru(0001)_over_that_on_HfO₂": {"without the inhibitor": {"r²SCAN+rVV10": ["0.0 to 1.3", 2.6, 3.3], "rev-vdW-DF2": [3.9, 4.4, 4.9], "optB88-vdW": ["0.0 to 1.1", "0.0 to 2.1", 2.8], "spread": [3.9, 4.4, 2.1]}}, "at_250_C": {"the inhibitor": "By r²SCAN+rVV10, on Ru(0001) the inhibitor thins or decomposes, and on HfO₂ it thins or decomposes. On Ru(0001) heat removes a better-held molecule of the layer in about 10^-1 s (C₆H₁₅O₃Si* → C₆H₁₄O₃Si + H*, +2.1 eV), which may only thin it, as it's crowded. What that leaves can differ from the calculated gap. On HfO₂ heat removes a better-held molecule of the layer in very roughly 10^-1 s (C₅H₁₃O₃Si* + H* → C₅H₁₄O₃Si, +2.2 eV), which may only thin it, as it's crowded. What that leaves can differ from the calculated gap. On HfO₂ H₂O removes a better-held molecule of the layer in about 10^0 s (C₅H₁₃O₃Si* + H₂O → C₅H₁₄O₃Si + OH*, +0.9 eV), which may only thin it, as it's crowded. What that leaves can differ from the calculated gap. By ωB97M-V, on HfO₂ it stays.", "without the inhibitor": "By r²SCAN+rVV10, on Ru(0001) the precursor binds by 2.5 eV and stays, and is assumed to be taken up at every collision, which is an upper limit, as any barrier on its way in is left out. On Ru(0001) its bound state already has a bond far longer than in the gas, and so is partly reacted. On HfO₂ the precursor is taken up by reacting (O–H* + Hf(MeCp)₂Me(OMe) → O–Hf(MeCp)₂Me* + MeOH), at about 10^1 s⁻¹. On HfO₂ that reaction may have an easier way than the one that is given, so the rate may be too low. Its calculated uptake is at least tenfold faster on Ru(0001) by r²SCAN+rVV10 and rev-vdW-DF2, but left undecided between the two by optB88-vdW. It's over 1 s⁻¹ on both by r²SCAN+rVV10 and optB88-vdW."}}}